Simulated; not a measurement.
{"material": "amorphous SiO₂/largely crystalline HfO₂ with an oxide layer of 75% Y and 25% B", "family": "dipole layers between amorphous silica and largely crystalline hafnia", "design": {"dopant": "Y", "codopant": "B", "share": 25}, "added_cations_1e14_per_cm2": {"B": 1.81, "Y": 5.44}, "method": "Learned potentials made this structure. NEP89 quenched the two films, and PET-MAD relaxed them, and then, with every mass set to 25 u, melted the middle of the stack at 5000 K, held it at 3200 K for 4.5 ps, cooled it to 1400 K in 9 ps and then to 100 K, and relaxed it. r²SCAN at 500 eV (PAW, Γ point, dipole correction) then relaxed it for up to 12 steps, towards 0.12 eV/Å. Atoms tagged 0 stayed where the potentials put them, and those tagged 2 moved as one body. The undoped stacks' and crystalline oxides' values were calculated beforehand in the DFT code, with the same PAW files. A threshold shift is the vacuum step of a blank, which is the same stack with a layer of HfO₂, less this stack's.", "check_against_measurements": "This method missed its check: for six elements, differences between mean shifts were 0.32 V off, where 0.25 was allowed and predicting no change gives 0.44. That supports a large change's direction, and not its size. The other quantities are unchecked. No measured shift was compared for B. Measured with Y alone, in other stacks: −0.14 V for 0.1 nm of its oxide, and −0.22 V for 0.7 nm (Zheng et al., IEEE Transactions on Electron Devices, 2022).", "limits": "There is no silicon channel, gate metal or fixed charge, and the layer was put at the interface by hand. The potentials have no explicit long-range electrostatics. PET-MAD's energies favour large dipoles more than r²SCAN's do, so it probably exaggerates differences between layers. The slab's free faces can set its gap. The melt's height is fixed by an assumed volume for each oxide, which the added thickness mostly repeats.", "note": "This is one small glass. Its step scatters from glass to glass by 0.6 to 1.2 V, depending on the layer, so only the mean of many is a prediction. A state's shares are as the DFT code divides it among the atoms, and another division would give other shares.", "zero_of_the_shifts": "The blank only adds HfO₂ to HfO₂, which should shift nothing, yet its vacuum step lies 0.26 ± 0.05 V from that of the stack with no layer, for an unknown cause. So the zero of these shifts is unsure by about that much, and those from the blank were mostly more negative than the measured ones.", "threshold_shift_of_all_cells_V": {"mean": -0.289, "standard_error": 0.069, "cells": 127, "mean_from_the_stack_with_no_layer": -0.021}, "r2SCAN": {"vacuum_step_hafnia_less_silica_eV": -0.849, "slab_gap_eV": 4.025, "highest_filled_state_shares": {"O": 0.95, "Si": 0.0, "Hf": 0.04, "B": 0.0, "Y": 0.01}, "lowest_empty_state_shares": {"O": 0.4, "Si": 0.0, "Hf": 0.59, "B": 0.0, "Y": 0.01}, "threshold_shift_V": -0.101, "largest_force_left_eV_per_angstrom": 0.11, "dopants": {"B": {"effective_coordination_number": 2.93, "oxygen_bond_angstrom": 1.368, "share_of_its_oxygens_on_Si": 0.17, "share_of_its_oxygens_on_Hf": 0.67}, "Y": {"effective_coordination_number": 5.29, "oxygen_bond_angstrom": 2.235, "share_of_its_oxygens_on_Si": 0.62, "share_of_its_oxygens_on_Hf": 0.54}}, "Si_O_Si_bridges": 39, "oxygens_on_one_Si": 18, "O_O_bonds": 0}, "structure_from_the_learned_potentials": {"cell_angstrom": [10.5, 10.5, 29.0], "elements": "O O O O Si O O Si O O O Si O O Si O O Si O O O O O O O O O O Si O Si O Si O O Si O Si O O O O Si O Si O O Si O O Si Si Si O O Si O O O O O Si Si O Si Si O Si Si Si O O O O O O O O O O Hf Hf Hf Hf Hf O Hf O O Hf Hf O O O O O O O O Hf O O O Hf Hf O Hf O O Hf Hf O Hf O O Hf O O O O O O Hf O O Hf Hf Hf O O Hf Hf Hf O Hf O O O O O O O O O B Y Y O Y Y O Y O O O O Y O O O O B O O", "tags": "01000010101100001000110010110110011101110110101010101000111111100011011021212121222121112212122222112212122111122221211112211211211122221111122111111111111111111111", "positions_angstrom": [[1.927, 1.31, 7.643], [6.409, 7.195, 16.119], [3.949, 4.829, 5.872], [0.362, 1.265, 5.522], [1.901, 1.433, 6.01], [4.692, 8.739, 5.388], [5.053, 9.709, 15.718], [2.369, 4.428, 6.002], [9.664, 8.729, 14.907], [0.579, 6.617, 7.446], [1.014, 6.196, 11.588], [3.723, 4.746, 12.301], [9.398, 4.539, 7.223], [5.057, 4.369, 8.072], [8.849, 8.543, 6.067], [2.846, 0.21, 5.496], [0.913, 8.65, 12.315], [0.757, 1.27, 8.759], [10.086, 7.746, 5.346], [2.122, 8.178, 5.867], [8.015, 8.554, 19.08], [8.941, 5.768, 11.514], [7.41, 8.107, 5.434], [7.438, 3.297, 8.448], [5.457, 2.541, 10.008], [5.612, 6.641, 6.681], [4.954, 7.946, 9.673], [2.404, 7.853, 10.215], [5.364, 5.053, 6.642], [0.157, 3.721, 11.843], [5.391, 1.077, 10.66], [6.166, 9.104, 7.506], [8.04, 3.655, 6.971], [4.253, 1.002, 11.758], [0.067, 4.916, 9.527], [9.687, 8.993, 8.979], [9.86, 1.13, 7.955], [10.06, 9.123, 16.48], [6.848, 0.655, 11.362], [1.117, 2.071, 10.086], [2.357, 2.89, 5.448], [7.576, 8.634, 12.072], [6.405, 4.602, 13.715], [6.804, 4.389, 6.16], [1.396, 2.728, 11.572], [1.598, 4.3, 7.457], [4.101, 8.115, 12.276], [5.981, 8.136, 6.198], [8.392, 9.636, 9.764], [1.528, 5.65, 5.247], [8.038, 9.985, 11.31], [9.491, 1.085, 6.368], [6.088, 3.791, 9.208], [8.904, 10.156, 5.916], [3.611, 9.394, 7.694], [0.962, 7.053, 5.928], [3.866, 9.529, 17.943], [10.226, 7.8, 9.952], [8.508, 6.15, 15.444], [0.49, 10.04, 9.112], [6.445, 4.959, 10.189], [7.146, 5.721, 16.245], [3.857, 7.479, 10.837], [8.875, 8.168, 7.642], [4.966, 9.235, 8.585], [0.256, 5.11, 7.961], [4.012, 5.854, 11.15], [10.331, 5.152, 11.13], [3.306, 9.262, 6.094], [0.974, 7.727, 10.992], [5.181, 0.044, 9.45], [8.444, 2.309, 6.148], [2.503, 6.656, 23.691], [5.63, 10.336, 20.039], [2.499, 1.406, 23.694], [2.225, 7.982, 19.589], [6.001, 9.096, 23.75], [0.68, 1.859, 17.908], [4.248, 1.446, 21.74], [2.279, 5.206, 19.992], [9.501, 5.285, 22.22], [4.251, 2.699, 23.324], [0.752, 7.948, 23.321], [9.679, 1.969, 16.612], [7.75, 7.949, 23.321], [7.517, 5.355, 17.797], [10.336, 5.794, 16.252], [9.58, 0.37, 20.069], [7.75, 1.449, 21.739], [0.751, 2.698, 23.322], [0.212, 1.915, 19.781], [2.502, 9.096, 23.753], [9.396, 5.996, 19.963], [0.752, 4.17, 21.933], [0.747, 1.447, 21.738], [2.501, 3.847, 23.751], [9.5, 6.653, 23.692], [7.748, 6.698, 21.737], [9.873, 3.906, 16.266], [4.708, 7.709, 17.056], [5.999, 6.655, 23.691], [9.501, 3.844, 23.745], [3.358, 2.804, 18.657], [2.503, 0.035, 22.225], [0.886, 6.574, 19.573], [6.001, 1.406, 23.694], [6.001, 5.285, 22.22], [5.005, 4.035, 12.997], [6.373, 5.131, 20.11], [7.533, 6.801, 19.582], [2.952, 10.117, 16.197], [7.75, 9.421, 21.934], [6.001, 0.035, 22.224], [9.502, 9.093, 23.745], [6.002, 3.847, 23.748], [7.54, 3.654, 19.2], [4.249, 6.696, 21.734], [6.297, 4.647, 15.382], [6.162, 2.315, 19.498], [9.543, 1.376, 14.711], [7.523, 3.554, 13.332], [4.251, 4.169, 21.934], [4.25, 7.947, 23.322], [3.13, 8.001, 15.814], [2.788, 3.584, 11.675], [7.751, 2.699, 23.322], [3.989, 8.802, 19.841], [3.496, 1.23, 13.609], [4.251, 9.419, 21.935], [2.648, 9.992, 14.017], [2.823, 4.547, 17.892], [4.354, 1.506, 19.709], [9.502, 0.034, 22.222], [0.755, 9.421, 21.935], [2.501, 5.284, 22.221], [7.75, 4.171, 21.932], [5.434, 7.675, 19.017], [9.349, 3.253, 19.923], [8.057, 2.213, 17.739], [0.948, 9.959, 16.149], [10.279, 7.7, 17.262], [9.501, 1.402, 23.694], [0.75, 6.696, 21.737], [3.024, 5.45, 13.63], [2.265, 5.18, 14.814], [7.093, 6.624, 11.143], [2.537, 7.778, 13.723], [4.154, 5.874, 17.508], [0.297, 10.398, 13.676], [7.725, 0.122, 18.921], [5.499, 1.048, 14.198], [7.694, 7.974, 14.268], [9.154, 0.233, 12.204], [1.179, 6.057, 14.804], [1.564, 1.628, 12.746], [9.099, 10.271, 17.121], [7.709, 1.488, 13.509], [1.008, 5.47, 17.861], [6.612, 6.156, 13.235], [2.819, 0.161, 20.148], [2.558, 4.365, 15.811], [5.876, 10.411, 14.911], [3.177, 1.456, 15.568], [7.167, 10.032, 14.682]]}, "structure_after_r2SCAN": {"cell_angstrom": [10.5, 10.5, 29.0], "elements": "O O O O Si O O Si O O O Si O O Si O O Si O O O O O O O O O O Si O Si O Si O O Si O Si O O O O Si O Si O O Si O O Si Si Si O O Si O O O O O Si Si O Si Si O Si Si Si O O O O O O O O O O Hf Hf Hf Hf Hf O Hf O O Hf Hf O O O O O O O O Hf O O O Hf Hf O Hf O O Hf Hf O Hf O O Hf O O O O O O Hf O O Hf Hf Hf O O Hf Hf Hf O Hf O O O O O O O O O B Y Y O Y Y O Y O O O O Y O O O O B O O", "tags": "01000010101100001000110010110110011101110110101010101000111111100011011021212121222121112212122222112212122111122221211112211211211122221111122111111111111111111111", "positions_angstrom": [[1.927, 1.31, 7.643], [6.165, 7.552, 15.936], [3.949, 4.829, 5.872], [0.362, 1.265, 5.522], [1.901, 1.433, 6.01], [4.692, 8.739, 5.388], [4.894, 10.095, 15.607], [2.369, 4.428, 6.002], [9.445, 9.01, 14.896], [0.579, 6.617, 7.446], [0.91, 6.303, 11.574], [3.571, 4.92, 12.321], [9.398, 4.539, 7.223], [5.057, 4.369, 8.072], [8.849, 8.543, 6.067], [2.846, 0.21, 5.496], [0.874, 8.794, 12.316], [0.757, 1.27, 8.759], [10.086, 7.746, 5.346], [2.122, 8.178, 5.867], [7.633, 9.078, 18.705], [8.832, 5.89, 11.438], [7.41, 8.107, 5.434], [7.438, 3.297, 8.448], [5.383, 2.566, 9.946], [5.612, 6.641, 6.681], [4.92, 7.939, 9.638], [2.337, 7.961, 10.225], [5.364, 5.053, 6.642], [0.018, 3.838, 11.803], [5.295, 1.12, 10.61], [6.166, 9.104, 7.506], [8.04, 3.655, 6.971], [4.116, 1.07, 11.657], [0.042, 4.981, 9.52], [9.657, 9.064, 8.968], [9.86, 1.13, 7.955], [9.857, 9.547, 16.423], [6.766, 0.762, 11.296], [1.063, 2.198, 10.019], [2.357, 2.89, 5.448], [7.497, 8.75, 11.912], [6.252, 4.825, 13.694], [6.804, 4.389, 6.16], [1.247, 2.851, 11.516], [1.598, 4.3, 7.457], [4.127, 8.225, 12.206], [5.981, 8.136, 6.198], [8.365, 9.798, 9.661], [1.528, 5.65, 5.247], [7.975, 10.118, 11.205], [9.491, 1.085, 6.368], [6.083, 3.804, 9.205], [8.904, 10.156, 5.916], [3.611, 9.394, 7.694], [0.962, 7.053, 5.928], [3.699, 10.105, 17.819], [10.15, 7.9, 9.982], [8.292, 6.523, 15.338], [0.501, 10.076, 9.138], [6.408, 4.955, 10.213], [6.929, 6.107, 16.136], [3.791, 7.556, 10.805], [8.875, 8.168, 7.642], [4.966, 9.235, 8.585], [0.256, 5.11, 7.961], [3.885, 5.928, 11.096], [10.229, 5.279, 11.096], [3.306, 9.262, 6.094], [0.907, 7.842, 11.014], [5.157, 0.045, 9.434], [8.444, 2.309, 6.148], [2.229, 7.311, 23.487], [5.386, 10.922, 19.876], [2.225, 2.062, 23.49], [1.956, 8.612, 19.366], [5.727, 9.751, 23.546], [0.447, 2.265, 17.65], [3.974, 2.101, 21.536], [2.042, 5.912, 19.817], [9.228, 5.94, 22.016], [3.978, 3.354, 23.12], [0.478, 8.603, 23.118], [9.458, 2.459, 16.4], [7.476, 8.604, 23.117], [7.329, 5.821, 17.684], [10.163, 6.26, 16.089], [9.337, 0.935, 19.875], [7.476, 2.104, 21.535], [0.478, 3.353, 23.118], [0.035, 2.433, 19.536], [2.228, 9.751, 23.549], [9.132, 6.583, 19.806], [0.479, 4.825, 21.73], [0.473, 2.102, 21.534], [2.228, 4.502, 23.547], [9.226, 7.308, 23.488], [7.475, 7.353, 21.533], [9.756, 4.374, 16.013], [4.565, 8.199, 16.976], [5.726, 7.31, 23.488], [9.228, 4.499, 23.541], [2.905, 3.373, 18.666], [2.23, 0.69, 22.021], [0.574, 7.232, 19.327], [5.727, 2.061, 23.49], [5.727, 5.94, 22.017], [4.842, 4.212, 13.03], [6.113, 5.706, 19.92], [7.27, 7.357, 19.401], [2.768, 10.563, 16.074], [7.477, 10.076, 21.73], [5.727, 0.69, 22.02], [9.228, 9.748, 23.541], [5.728, 4.502, 23.544], [7.322, 4.177, 19.09], [3.975, 7.351, 21.531], [6.128, 4.949, 15.344], [5.862, 2.898, 19.228], [9.405, 1.677, 14.546], [7.381, 3.79, 13.326], [3.977, 4.824, 21.73], [3.977, 8.602, 23.118], [2.948, 8.429, 15.804], [2.671, 3.658, 11.801], [7.478, 3.354, 23.118], [3.727, 9.36, 19.711], [3.374, 1.616, 13.46], [3.977, 10.074, 21.731], [2.602, 10.332, 13.926], [2.597, 5.149, 17.875], [4.077, 2.056, 19.502], [9.229, 0.689, 22.018], [0.481, 10.076, 21.731], [2.228, 5.939, 22.018], [7.477, 4.826, 21.729], [5.157, 8.192, 18.942], [9.187, 3.791, 19.71], [7.87, 2.734, 17.578], [0.769, 10.307, 15.994], [10.104, 8.167, 17.293], [9.228, 2.057, 23.49], [0.476, 7.35, 21.533], [2.876, 5.722, 13.573], [2.087, 5.569, 14.758], [6.978, 6.717, 11.056], [2.57, 8.128, 13.7], [4.02, 6.354, 17.387], [0.176, 10.601, 13.633], [7.487, 0.668, 18.732], [5.366, 1.404, 14.065], [7.514, 8.268, 14.126], [9.077, 0.364, 12.108], [1.068, 6.526, 14.696], [1.379, 1.722, 12.634], [8.922, 10.748, 16.98], [7.612, 1.723, 13.337], [0.732, 5.941, 17.74], [6.446, 6.352, 13.14], [2.52, 0.764, 19.959], [2.336, 4.811, 15.8], [5.71, 10.752, 14.756], [3.002, 1.887, 15.389], [6.977, 10.316, 14.482]]}, "run_times": ["melt and quench of 2 cells with the learned potential PET-MAD, 64 runs (164 atoms): 1,966 to 5,581 s each on 4 vCPUs (AMD EPYC, Intel Xeon).", "r²SCAN relaxation, 127 runs (164 atoms): 121 to 955 s each on 16 vCPUs (AMD EPYC, Intel Xeon).", "HSE06 single point, 4 runs (164 atoms): 541 to 671 s each on 16 vCPUs (AMD EPYC)."]}